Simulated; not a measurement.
{"formula": "BaMgF4", "space_group": "Cmc2_1", "property": "vacancy", "of": {"defect": "F vacancy", "site": ["F", "4a", 0, 0.333, 0.772], "charge": 0}, "method": {"name": "r²SCAN supercell, relaxed in a fixed cell", "program": "dft", "known_error": "In 25 pure metals the vacancy's energy was 0.3 eV from the measured one on average and up to 1.1 eV off, and five vacancies other than O's in compounds with a gap were 0.2 to 1.1 eV too low; no alloy or metallic compound was checked, and of magnetic compounds only two oxides, whose O vacancies were 0.3 and 0.9 eV too high."}, "notes": ["It is in a supercell of 72 atoms that repeats every 11.2 Å.", "In the compound the chemical potential of F is at most its element's, and wherever it is lower, the vacancy costs less by as much.", "Only the neutral defect was calculated, though in a crystal with a gap a charged one may cost less.", "An element's sites are numbered in the order in which the structure lists them.", "The remaining notes are on the crystal's structure and ground state.", "The gap of a halide in r²SCAN is typically 25 to 35% too narrow, by our tests."], "values": {"formation_energy_with_its_atom_put_in_its_element_eV": 6.91, "the_same_with_no_atom_moved_eV": 6.93, "element_as": "F₂ molecules", "change_of_net_moment_muB": 1.0}, "structure": {"cell": {"a": 4.124, "b": 14.477, "c": 5.819}, "sites": [["Ba", "4a", 0, 0.148, 0], ["Mg", "4a", 0, 0.4141, 0.0366], ["F", "4a", 0, 0.079, 0.5453], ["F", "4a", 0, 0.3039, 0.2337], ["F", "4a", 0, 0.333, 0.772], ["F", "4a", 0, 0.4753, 0.3462]], "relaxed_in": "r²SCAN", "starting_structure": "a measured one from the Crystallography Open Database"}, "ground_state": {"method": "r²SCAN", "program": "dft", "energy_above_hull_meV_per_atom": 4, "magnetic_order": "none"}, "notes_on_the_results": {"notes": ["Of the sites that DFT relaxed, the cheapest is F3.", "Relaxing moves the nearest atom, Mg, by 0.04 Å inwards.", "The crystal's gap in r²SCAN is 8.00 eV, and the vacancy leaves 1.0 electrons in it, about 5.9 eV above the valence band, and 1.0 empty states in it, about 7.6 eV above the valence band.", "A learned potential (PET-OMat) gave DFT its first guesses. It also pushed the atoms around this vacancy to look for other minima, and the lowest that it reached in that way led DFT to the same energy as another starting structure. Also relaxed: F2, 0.03 eV higher (its largest move is F's 0.06 Å and its highest filled level lies about 6.0 eV above the valence band); F1, 0.05 eV higher (its largest move is Mg's 0.10 Å and its highest filled level lies about 5.8 eV above the valence band); F4 from the undistorted crystal, 0.10 eV higher (its largest move is F's 0.10 Å and its highest filled level lies about 5.4 eV above the valence band)."]}, "run_times": {"this_property": ["The learned potential PET-OMat, relaxations of a supercell with a vacancy (71 atoms, 4 defect positions): 99 s on 16 vCPUs (AMD EPYC).", "r²SCAN relaxation in a fixed cell, 15 runs (8 k-points): from 22 s (71 atoms, 6 steps) to 1.7 min (71 atoms, spin-polarised, 4 steps) on 16 vCPUs (AMD EPYC), summing to 10 min.", "r²SCAN single point, 23 runs (71 atoms, spin-polarised): from 26 s (8 k-points) to 48 s (16 k-points) on 16 vCPUs (AMD EPYC), summing to 12 min.", "r²SCAN single point, 2 runs (12 atoms): 9 s (48 k-points) and 18 s (96 k-points) on 4 vCPUs.", "Together these used 6.5 vCPU-hours.", "Its runs, timed or not, include those on the perfect crystal, but not any shared ones behind its element's energy."]}}